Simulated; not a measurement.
{"formula": "Ta6Ni16Si7", "space_group": "Fm-3m", "property": "relaxed structure and formation energy", "method": {"name": "r²SCAN", "program": "dft", "known_error": "On alloys and other crystals with few anions or none in our tests, it missed measured formation enthalpies by 0.05 eV per atom and volumes by 1.5% on average. Its competing phases and elements may have used one too. Put on one zero, their energies agreed within 0.13 meV per atom in nine of ten, but about one magnetic run in fifty ended in another state."}, "notes": ["A learned potential took the relaxation's first steps, and DFT finished it. No distortion of lower symmetry was looked for, except any that an order of spins or orbitals brings, so the crystal may be unstable against one.", "The values with spin–orbit coupling rest on a further run, with no atom moved. All the others leave it out.", "The hull is built from a list of measured and predicted phases of these elements, in the same method. Most of those were relaxed by a learned potential and then loosely by DFT, which in a few left the potential's cell as it was.", "In our tests the cohesive energies of 22 transition metals missed by 0.4 eV per atom on average, and a compound carries its elements' errors in proportion.", "The states at the Fermi level are averaged over about 0.1 eV.", "A label such as Ni1 counts that element's sites, in the structure's order.", "The formation energy is relative to bcc Ta, ferromagnetic fcc Ni and diamond Si.", "Our list of phases has no other structure of this formula, so none was compared."], "structure": {"cell": {"a": 11.142}, "sites": [["Ta", "24e", 0.2962, 0, 0], ["Ni", "32f", 0.1167, 0.1167, 0.1167], ["Ni", "32f", 0.3325, 0.3325, 0.3325], ["Si", "4a", 0, 0, 0], ["Si", "24d", 0, 0.25, 0.25]], "relaxed_in": "r²SCAN", "before_relaxation": {"source": "a calculated one from the Materials Project", "space_group": "Fm-3m", "cell": {"a": 11.146}, "sites": [["Ta", "24e", 0.2963, 0, 0], ["Ni", "32f", 0.1168, 0.1168, 0.1168], ["Ni", "32f", 0.3324, 0.3324, 0.3324], ["Si", "4a", 0, 0, 0], ["Si", "24d", 0, 0.25, 0.25]]}}, "values": {"formation_energy_eV_per_atom": -0.626, "energy_above_hull_meV_per_atom": 0, "cohesive_energy_eV_per_atom": 5.97, "band_gap_eV": 0.0, "states_at_fermi_level_per_eV_per_atom": 0.59, "unenhanced_sommerfeld_coefficient_mJ_per_K2_per_mol_of_atoms": 1.39, "density_g_per_cm3": 10.67, "volume_Å3_per_atom": 11.92, "magnetic_order": "none", "formation_energy_with_spin_orbit_eV_per_atom": -0.627, "band_gap_with_spin_orbit_eV": 0.0, "states_at_fermi_level_with_spin_orbit_per_eV_per_atom": 0.6, "dimensions_of_bonding": 3, "is_polar": false, "nearest_neighbours_Å": {"Ni–Si": 2.25, "Ta–Ni": 2.67}, "neighbours": {"Ta": "8 Ni (4 at 2.67 and 4 at 2.72 Å), 4 Si at 2.83 Å and 4 Ta at 3.21 Å", "Ni1": "4 Si (1 at 2.25 and 3 at 2.47 Å), 6 Ni (3 at 2.53 and 3 at 2.60 Å) and 3 Ta at 2.72 Å", "Ni2": "3 Si at 2.27 Å, 6 Ni (3 at 2.53 and 3 at 2.60 Å) and 3 Ta at 2.67 Å [icosahedron]", "Si1": "8 Ni at 2.25 Å [cube]", "Si2": "8 Ni (4 at 2.27 and 4 at 2.47 Å) and 4 Ta at 2.83 Å [icosahedron]"}, "shortest_distances_of_other_pairs_Å": {"Si–Si": 3.94}, "lowest_mixture_of_other_formulas": [{"formula": "TaNiSi", "space_group": "Pnma", "share_of_atoms": 0.414, "formation_energy_eV_per_atom": -0.715, "structure_is_from": "the Materials Project"}, {"formula": "Ni2Si", "space_group": "Pnma", "share_of_atoms": 0.31, "formation_energy_eV_per_atom": -0.529, "structure_is_from": "the Materials Project"}, {"formula": "TaNi3", "space_group": "I4/mmm", "share_of_atoms": 0.276, "formation_energy_eV_per_atom": -0.341, "structure_is_from": "the Materials Project"}], "energy_above_that_mixture_meV_per_atom": -72}, "measured": ["Measurements find no magnetic order, down to 5 K, from the magnetic susceptibility, on a polycrystal (Holman et al., arXiv:0708.0179, 2007)."], "notes_on_the_results": {"notes": ["The relaxed crystal is itself among the listed phases, one from the Materials Project, and the Materials Project or the COD lists a sample in its space group.", "No lower state came from starting with parallel or opposed spins."]}, "run_times": {"relaxation_and_ground_state": ["r²SCAN single point, 3 runs (29 atoms): from 15 s (5×5×5 k-mesh, light settings) to 20 s (3×3×3 k-mesh, spin-polarised) on 4 vCPUs (AMD EPYC), summing to 51 s.", "r²SCAN single point, 9 runs: from 10 s (29 atoms, 5×5×5 k-mesh, spin-polarised, light settings) to 65 s (58 atoms, 64 k-points, spin-polarised, light settings) on 16 vCPUs (AMD EPYC), summing to 4.4 min.", "r²SCAN relaxation (29 atoms, 5×5×5 k-mesh, 6 steps): 15 s on 16 vCPUs (AMD EPYC).", "r²SCAN single point with band energies (29 atoms, 5×5×5 k-mesh, bands at 47 k-points): 19 s on 16 vCPUs (AMD EPYC).", "r²SCAN single point with density of states (29 atoms, 4×4×4 k-mesh, 8×8×8 k-mesh for the density of states): 11 s on 16 vCPUs (AMD EPYC).", "r²SCAN+SOC single point with density of states (29 atoms, 4×4×4 k-mesh, 8×8×8 k-mesh for the density of states): 57 s on 16 vCPUs (AMD EPYC).", "Together these used 1.7 vCPU-hours."]}}